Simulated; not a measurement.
{"formula": "Pb", "space_group": "Fm-3m", "property": "sound speeds, the Debye temperature, and rough estimates of the thermal conductivity", "method": {"name": "Christoffel's equation for sound, starting from the crystal as relaxed in vdW-DF3-opt2", "program": "VASP 6.6.1", "run_in": "vdW-DF3-opt2", "by_quantity": ["Debye temperature, longitudinal speed of sound, transverse speed of sound: vdW-DF3-opt2, from the elastic constants"], "in_general": "The elastic constants, from strained cells in the ground state's own method, give the speeds and the Debye temperature. Cahill's model gives the conductivity of a glass, and Slack's formula a rough one for the crystal, with no scattering calculated and the anharmonicity guessed from Poisson's ratio. In our test on 51 measured crystals, with r²SCAN's elastic constants, Slack's was typically off by a factor of 2.6, either way. The ground state's own program gives the stresses. Our own scripts fit the elastic constants to them, and apply the published formulas."}, "structure": {"cell": {"a": 4.986}, "sites": [["Pb", "4a", 0, 0, 0]], "relaxed_in": "vdW-DF3-opt2", "starting_structure": "a measured one from the Crystallography Open Database"}, "values": {"longitudinal_sound_speed_of_a_polycrystal_in_km/s": 2.32, "shear_sound_speed_of_a_polycrystal_in_km/s": 1.04, "Debye_mean_of_the_sound_speeds_in_km/s": 1.15, "highest_sound_speed_in_any_direction_in_km/s": 2.5, "lowest_sound_speed_in_any_direction_in_km/s": 0.74, "acoustic_impedance_of_a_polycrystal_in_MRayl": 25.8, "Debye_temperature_from_the_elastic_constants_in_K": 109, "least_lattice_thermal_conductivity_at_300_K_by_Cahill's_model_in_W/(m_K)": 0.25, "lattice_thermal_conductivity_at_300_K_by_Slack's_formula_in_W/(m_K)": null}, "notes_on_the_results": {"notes": ["Sound, from the elastic constants by VASP's vdW-DF3-opt2: in a polycrystal 2.32 km/s lengthwise and 1.04 in shear, from a bulk modulus of 43.8 GPa, a shear modulus of 12.0 GPa and a density of 11.10 g/cm³. Its acoustic impedance is 25.8 MRayl.", "The three waves' speeds in km/s are 2.16, 1.31 and 1.31 along a. Over all directions they range from 0.74 to 2.50.", "Debye temperature: 109 K, from a mean speed of 1.15 km/s, which is over the single crystal's directions and weights the slowest waves most.", "Cahill's model gives 0.25 W/(m K) at 300 K for the conductivity that its lattice would have as a glass, which is roughly the least that it could have.", "In vdW-DF3-opt2 it is a metal, whose electrons carry and scatter heat, so Slack's estimate is left out."]}, "run_times": {"this_calculation": ["The learned potential PET-OMat, finite-difference Hessian to precondition DFT's relaxation, 2 runs (1 atom): 1 s each on 4 vCPUs (AMD EPYC).", "VASP, vdW-DF3-opt2 relaxation in a fixed cell for the elastic constants, 2 runs (1 atom, 23×23×23 k-mesh, 1 step): 70 to 88 s each on 16 vCPUs.", "Together these used 42 vCPU-minutes."]}}